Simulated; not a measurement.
{"step": "SiH4* → SiH3* + H*", "face": "NiSi(111)", "about": "Part of a network of reactions for the thermal atomic layer deposition of NiSi on itself. The slab was cut from the crystal at rev-vdW-DF2's lattice (a = 5.156, b = 3.364, c = 5.600 Å), and is 8.2 Å thick, with its lowest 57% of atoms held and Ni and Si outermost. In rev-vdW-DF2 it had the lowest surface energy, by only 1 to 3%, of 39 endings of 9 low-index faces that aren't polar, each in its smallest cell, at chemical potentials midway between those of the film's equilibria with its two neighbouring solids. In rev-vdW-DF2's tests of this slab with Cl, CO and an adatom, a finer k-mesh than the energies' moved an energy of adsorption by up to 0.01 eV (0.8%), a wider cell (where the site was the same) by 0.009 eV (0.7%), and more held layers by 0.03 eV (2.3%), where the percentages are of those energies' mean size.", "method": "Plane-wave PAW DFT in our DFT code. rev-vdW-DF2 made the structures and vibrations, from starts that learned potentials proposed, and r²SCAN+rVV10, optB88-vdW and RPBE are single points on those structures. optB88-vdW is close kin to rev-vdW-DF2, so their agreement shows little, and RPBE has no dispersion, so it binds large fragments too weakly. A star marks what is adsorbed. Each fragment is alone in its cell on a clean face, where a film that grows is crowded and rough. Energies are electronic, with no zero-point energy unless they say so. The slab is Ni42Si48, with its lowest 51 atoms held, in a cell of 1.16 nm² by 25 Å, with a dipole correction. Its k-mesh is 2×2 shifted for structures and 3×3 shifted for energies, which are extrapolated from a Gaussian smearing of 0.2 eV. Each energy had a search for lower electronic states. rev-vdW-DF2's also tested for a magnet, and the other methods have spin only where it found one. Wavenumbers are with the slab held still, so by the reduced mass the stretch of a bond to one of its atoms is too low, by up to about half where that atom is much the lighter. Reactants and products are each at their lowest found, and apart, from runs that aren't among those timed here. For a metal complex that any cycle doses, a whole silane, H2, O2, O3 and N2O, that is only among the forms in which it lands from the gas. Free molecules and solids were relaxed in rev-vdW-DF2 too, in cells and meshes of their own, and each method has one cutoff for them and the slab. Atoms count as bonded within 1.22 times the sum of their covalent radii plus 0.1 Å, and hollows of different stacking aren't told apart.", "search": "The learned potential PET-MAD began 18 scans and 40 guesses with the bonds half made, and refined the lowest, which it also tried at 24 other places. Another learned potential climbed from 32 copies of the lowest tops. DFT tried 3 of the lowest paths, and a lower one may exist. Moves between sites and conformers are taken to be faster than the step. One calculator jumped between all these structures, which is the likely cause of any warning on its trajectory's energy.", "known_errors": ["Against 15 barriers of small molecules on Ru, Rh, Ir and NiAl, derived from measurements (three are those of functionals that match molecular beams, one of them RPBE), the mean absolute error was 0.41 eV (46% of the mean size) in rev-vdW-DF2, 0.50 (55%) in r²SCAN+rVV10, 0.35 (39%) in optB88-vdW and 0.16 (18%) in RPBE. On average rev-vdW-DF2 put the 7 from the gas 0.56 eV (77%) too low, the 5 splittings on the surface 0.29 eV (31%) too low and the 3 recombinations 0.28 eV (22%) too high. In rev-vdW-DF2, 29 differences between them of over 0.2 eV (0.87 on average) were 58% off, and 86% had the right sign. So rev-vdW-DF2 missed our pass mark (0.2 eV and 25%, with differences under 50% off and 85% right in sign). RPBE met it. Trends between faces are barely tested. No measured case had a halogen, a precursor or a large ligand, or was on Mo or a silicide.", "A random 162 steps were searched again on PET-MAD alone, about three times as hard and from another seed. In rev-vdW-DF2 its top was over 0.1 eV lower (about 14% of a typical barrier) in 24, and that much higher in 11. Only 10 of the lower ones were converged saddles that lead to the products, and those were at most 0.5 eV lower.", "As a test of the program alone, VASP made r²SCAN+rVV10 single points on the same structures for 1099 steps of smaller fragments without spin. Its barriers differed from our DFT code's by a mean 0.004 eV (0.6% of their mean size), and by at most 0.03."], "outcome": "The top is a saddle that was converged on DFT's forces, with a negative curvature along its mode. DFT relaxations from its two sides gave the structures before and after it. Those could stop at 0.05 eV/Å, so either may be a shelf and no true minimum. The saddle's mode hardly changes the reacting Si–H distance, so it's mainly another motion, such as a turn, a slide or an approach to the slab.", "top_above_the_reactants_eV": {"rev-vdW-DF2": 0.2, "r²SCAN+rVV10": 0.15, "optB88-vdW": 0.25, "RPBE": 0.25, "range": "0.10 eV, 47% of their mean size (0.10 eV without RPBE)"}, "top_above_the_free_molecule_eV": {"rev-vdW-DF2": -0.07, "r²SCAN+rVV10": -0.13, "optB88-vdW": -0.06, "RPBE": 0.38, "range": "0.51 eV, 319% of their mean size (0.07 eV without RPBE)", "signs": "differ, but only by RPBE's"}, "reaction_energy_eV": {"rev-vdW-DF2": -1.21, "r²SCAN+rVV10": -1.43, "optB88-vdW": -1.19, "RPBE": -1.19, "range": "0.24 eV, 19% of their mean size (0.24 eV without RPBE)", "signs": "agree"}, "rates": {"about": "By transition-state theory, at kT/h over the highest in free energy of the top and the two sides, with no tunnelling, diffusion or count of equivalent paths. Where two fragments meet, a constant is per site, and is to be multiplied by both coverages. The adsorbate's atoms vibrate harmonically on a rigid slab, with imaginary modes and those under 50 cm⁻¹ raised to that, which understates the entropy of what is loosely bound.", "°C": [200, 300, 400], "forward": {"rev-vdW-DF2_zero_point_change_to_the_top_eV": 0.01, "rev-vdW-DF2_prefactor_over_the_top_at_300_°C_per_s": "3.1e+11", "log10_rate_constant_per_s": {"rev-vdW-DF2": [9.3, 9.7, 9.9], "r²SCAN+rVV10": [9.8, 10.1, 10.3], "optB88-vdW": [8.8, 9.2, 9.6], "RPBE": [8.8, 9.2, 9.5], "range": [1.0, 0.9, 0.8], "range_without_RPBE": [1.0, 0.9, 0.7]}}, "backward": {"rev-vdW-DF2_zero_point_change_to_the_top_eV": 0.0, "rev-vdW-DF2_prefactor_over_the_top_at_300_°C_per_s": "5.1e+12", "log10_rate_constant_per_s": {"rev-vdW-DF2": [-2.3, 0.3, 2.2], "r²SCAN+rVV10": [-4.2, -1.3, 0.8], "optB88-vdW": [-2.6, 0.0, 1.9], "RPBE": [-2.7, 0.0, 1.9], "range": [1.9, 1.6, 1.4], "range_without_RPBE": [1.9, 1.6, 1.4]}}, "from_the_gas": {"about": "Of an ideal gas that is trapped at every collision, and then either leaves or takes this step, on 15 sites a nm².", "collisions_per_site_and_s_at_10_Pa": [14000.0, 13000.0, 12000.0], "log10_chance_per_collision": {"rev-vdW-DF2": [-1.9, -1.9, -1.9], "r²SCAN+rVV10": [-1.4, -1.5, -1.5], "optB88-vdW": [-2.1, -2.0, -2.0], "RPBE": [-6.8, -5.9, -5.3], "range": [5.4, 4.4, 3.8], "range_without_RPBE": [0.7, 0.5, 0.5]}}}, "in_rev-vdW-DF2": {"apart": {"SiH4*": "no bond to the slab", "H*": "H to 1 Si", "SiH3*": "Si to 1 Si"}, "along_the_path": {"before": {"eV_against_the_top_on_the_structures_mesh": -0.01, "parting_Si1–H5_Å": 1.52, "bonded": "no bond to the slab"}, "top": {"eV_against_the_top_on_the_structures_mesh": 0.0, "parting_Si1–H5_Å": 1.55, "bonded": "H to 1 Ni"}, "after": {"eV_against_the_top_on_the_structures_mesh": -0.82, "parting_Si1–H5_Å": 4.28, "bonded": "Si to 1 Si; H to 1 Ni and 1 Si"}}, "at_the_top": {"bonds_to_the_slab_Å": {"H5–Ni(s)": [1.71]}, "own_bonds_Å": {"Si1–H2": 1.5, "Si1–H3": 1.49, "Si1–H4": 1.49, "Si1–H5": 1.55}, "bader_charge_e": 0.02, "bader_charges_e": {"Si1": 2.55, "H2": -0.64, "H3": -0.65, "H4": -0.65, "H5": -0.6}, "work_function_eV": {"clean": 4.92, "with_it": 4.58}, "d_band_centre_of_the_bonded_atoms_when_clean_eV": -2.02, "largest_move_of_a_slab_atom_Å": 0.17, "wavenumbers_cm-1": "11i 61 71 156 258 443 724 832 881 911 1114 1744 2131 2156 2177", "structure_Å": "Si1 0.00 0.00 2.68; H2 0.13 -1.00 3.79; H3 -1.45 0.23 2.42; H4 0.71 1.27 3.02; H5 0.83 -0.69 1.57; Ni(s) 0.44 -0.55 -0.09"}}, "notes": ["SiH4* is taken as it lands from the gas, with no full bond from its Si to the slab. A form with one may be much lower, and may be the one in which it lands on another face.", "In RPBE the reactant lies above the free molecule at this structure, so that method's rates here mean little."], "run_times": ["a search for a fragment's poses with the learned potential PET-MAD (95 atoms): 354 s on 16 vCPUs (AMD EPYC).", "a search for a step's saddles with the learned potential PET-MAD (95 atoms): 1,756 s on 16 vCPUs (Intel Xeon).", "rev-vdW-DF2 search for a saddle and its ends in our DFT code, with the learned potential PET-MAD choosing the steps, 2 runs (95 atoms): 634 to 1,094 s each on 16 vCPUs (AMD EPYC).", "rev-vdW-DF2 relaxation of a slab in our DFT code (90 atoms): 40 s on 16 vCPUs (AMD EPYC).", "rev-vdW-DF2 single point on a slab in our DFT code, with a search for lower electronic states, 3 runs (90 to 95 atoms): 27 to 335 s each on 16 vCPUs (AMD EPYC).", "r²SCAN+rVV10 single point on a slab in our DFT code, with a search for lower electronic states, 2 runs (90 to 95 atoms): 126 to 201 s each on 16 vCPUs (AMD EPYC).", "optB88-vdW single point on a slab in our DFT code, with a search for lower electronic states, 2 runs (90 to 95 atoms): 44 to 71 s each on 16 vCPUs (AMD EPYC).", "RPBE single point on a slab in our DFT code, with a search for lower electronic states, 2 runs (90 to 95 atoms): 29 to 52 s each on 16 vCPUs (AMD EPYC).", "searches for saddles and their ends with a learned potential, and not DFT (95 atoms): 19 s on one shared H100.", "rev-vdW-DF2 force constants of an adsorbate by finite differences in our DFT code (95 atoms): 495 s on 16 vCPUs (AMD EPYC)."]}